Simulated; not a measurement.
{"formula": "BaHf(PO4)2", "space_group": "C2/m", "property": "Seebeck coefficient against doping and temperature", "of": {"carriers": "electrons"}, "method": {"name": "Boltzmann equation at a constant relaxation time, on r²SCAN's bands with spin–orbit coupling", "program": "The DFT code and BoltzTraP2 26.3.1"}, "notes": ["BoltzTraP2 interpolated the bands from 228 k-points that symmetry leaves distinct, and misses further points near the edges by about 1 meV.", "Each mass is that of one parabolic band with as many electrons and the same conductivity or Seebeck coefficient.", "While one sign of carrier conducts, the coefficient depends on how the relaxation time changes with energy, and not on its length. The second set of values has scattering in proportion to the density of states, which in doped crystals missed measurements by more, nearly always falling short, and sometimes had the wrong sign.", "The highest power factor is sought among the dopings of 10¹⁷ to 10²¹ per cm³ that give the coefficient the carriers' own sign, and leave the Fermi level within 0.5 eV of the gap.", "Doping only moves the Fermi level in the static crystal's bands, which is crude at 10²¹ per cm³. Phonon drag and polarons are left out, and whether the crystal can be so doped or so heated isn't calculated.", "The remaining notes are on the crystal's structure and ground state.", "The gap in r²SCAN is typically 20 to 30% too narrow, by our tests."], "caution": "Some of these results are doubtful; see the notes after them.", "values": {"net_doping_per_cm3": [1e+18, 1e+19, 1e+20, 1e+21], "seebeck_coefficient_microvolt_per_K": {"300 K": [-598, -402, -225, -89], "600 K": [-710, -512, -317, -133], "900 K": [-748, -550, -352, -156]}, "seebeck_coefficient_with_scattering_by_density_of_states_microvolt_per_K": {"300 K": [-490, -295, -118, -53], "600 K": [-624, -426, -237, -103], "900 K": [-695, -497, -303, -132]}, "seebeck_coefficient_by_axis_microvolt_per_K": {"best conducting": {"300 K": [-620, -424, -246, -103], "600 K": [-729, -531, -335, -146], "900 K": [-762, -563, -365, -166]}, "second": {"300 K": [-571, -375, -194, -47], "600 K": [-663, -465, -269, -80], "900 K": [-702, -504, -306, -109]}, "third": {"300 K": [-534, -337, -153, -20], "600 K": [-628, -430, -235, -57], "900 K": [-679, -481, -284, -97]}}, "conductivity_over_relaxation_time_1e18_per_ohm_m_s": {"300 K": [0.017, 0.17, 1.6, 13], "600 K": [0.013, 0.13, 1.3, 11], "900 K": [0.011, 0.11, 1.1, 9.4]}, "conductivity_over_relaxation_time_by_axis_1e18_per_ohm_m_s": {"best conducting": {"300 K": [0.032, 0.32, 3.1, 29], "600 K": [0.029, 0.29, 2.8, 27], "900 K": [0.025, 0.25, 2.5, 23]}, "second": {"300 K": [0.016, 0.16, 1.4, 7.5], "600 K": [0.0088, 0.087, 0.83, 5.3], "900 K": [0.0058, 0.057, 0.55, 4.0]}, "third": {"300 K": [0.0044, 0.043, 0.34, 1.0], "600 K": [0.0018, 0.018, 0.16, 0.78], "900 K": [0.001, 0.01, 0.096, 0.6]}}, "fermi_level_above_the_conduction_band_bottom_eV": {"300 K": [-0.11, -0.05, 0.02, 0.12], "600 K": [-0.29, -0.17, -0.05, 0.1], "900 K": [-0.5, -0.32, -0.14, 0.07]}, "conductivity_mass_in_electron_masses": {"300 K": [1.6, 1.6, 1.7, 2.2], "600 K": [2.2, 2.2, 2.2, 2.6], "900 K": [2.6, 2.6, 2.7, 3.0]}, "seebeck_mass_in_electron_masses": {"300 K": [2.2, 2.3, 2.6, 3.1], "600 K": [2.7, 2.7, 2.7, 2.6], "900 K": [2.4, 2.4, 2.4, 2.2]}, "highest_power_factor_over_relaxation_time_1e10_W_per_m_K2_s": {"300 K": 12, "600 K": 21, "900 K": 24}, "doping_at_that_power_factor_per_cm3": {"300 K": 5e+20, "600 K": 6e+20, "900 K": 7e+20}, "seebeck_coefficient_at_that_power_factor_microvolt_per_K": {"300 K": -131, "600 K": -172, "900 K": -186}, "gap_of_these_bands_eV": 5.6}, "structure": {"cell": {"a": 8.546, "b": 5.313, "c": 7.892, "beta": 93.46}, "sites": [["Ba", "2a", 0, 0, 0], ["Hf", "2c", 0, 0, 0.5], ["P", "4i", 0.3636, 0, 0.719], ["O", "4i", 0.2282, 0, 0.5828], ["O", "4i", 0.313, 0, 0.8991], ["O", "8j", 0.0349, 0.2637, 0.3111]], "relaxed_in": "r²SCAN", "starting_structure": "a calculated one from the Materials Project"}, "ground_state": {"method": "r²SCAN", "program": "dft", "energy_above_hull_meV_per_atom": 0, "magnetic_order": "none"}, "notes_on_the_results": {"notes": ["The bands have a gap of 5.60 eV, against a gap of 5.62 eV without spin–orbit coupling.", "Within 0.3 eV of their bottom, the conduction bands have minima at Γ (one valley) and at the zone-boundary point k = (1, 0, 0) (one valley, 0.07 eV higher). Here k is in the reciprocal axes of the conventional cell. Valleys with a barrier of under 15 meV between them count as one.", "The values without an axis are for grains of all orientations side by side. In so low a symmetry the axes are the conductivity's principal ones, which are found anew at each doping and temperature. It can conduct under 5% as well along the third as it does at best, so the coefficient there is of little use."], "on_the_method": {"known_error": "In our only tests with gaps over 1 eV in r²SCAN, on three oxides and TiCoSb, whose gaps reach 2.2 eV, it fell short of all 14 measured coefficients, typically by a third."}}, "run_times": {"this_property": ["r²SCAN+SOC single point with band energies, 2 runs (12 atoms, 48 k-points): 20 s (bands at 72 k-points) and 39 s (bands at 188 k-points) on 16 vCPUs (AMD EPYC).", "BoltzTraP2, band interpolation and Boltzmann transport (12 atoms, 10 bands, 228 irreducible k-points): 6 s on 4 vCPUs (AMD EPYC).", "BoltzTraP2, band interpolation and search for valleys (12 atoms, 10 bands, 228 irreducible k-points): 2 s on 4 vCPUs (AMD EPYC).", "Together these used 16 vCPU-minutes."]}}